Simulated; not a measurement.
{"formula": "Ba2N2Se", "space_group": "C2/c", "property": "relaxed structure and formation energy", "method": {"name": "r²SCAN+rVV10", "program": "dft"}, "notes": ["A learned potential took the relaxation's first steps, and DFT finished it. No distortion of lower symmetry was looked for, except any that an order of spins or orbitals brings, so the crystal may be unstable against one.", "The hull is built from a list of measured and predicted phases of these elements, in the same method. Most of those were relaxed by a learned potential and then loosely by DFT, which in a few left the potential's cell as it was.", "The formation energy is relative to bcc Ba, N₂ molecules and trigonal Se.", "Our list of phases has no other structure of this formula, so none was compared.", "Its gap is called direct or indirect in the zone of the magnetic cell, which is twice as large as the crystal's primitive cell and folds its bands.", "r²SCAN+rVV10 can choose the wrong magnetic order, or give one to a crystal that really has none."], "caution": "Some of these results are doubtful; see the notes after them.", "structure": {"cell": {"a": 15.102, "b": 4.491, "c": 7.69, "beta": 102.4}, "sites": [["Ba", "8f", 0.1334, 0.2144, 0.138], ["N", "8f", 0.2287, 0.3523, 0.5253], ["Se", "4e", 0, 0.7186, 0.25]], "relaxed_in": "r²SCAN+rVV10", "before_relaxation": {"source": "a calculated one from the Alexandria database", "space_group": "C2/c", "cell": {"a": 15.347, "b": 4.609, "c": 7.774, "beta": 102.69}, "sites": [["Ba", "8f", 0.131, 0.235, 0.1418], ["N", "8f", 0.2287, 0.3465, 0.5267], ["Se", "4e", 0, 0.735, 0.25]]}}, "values": {"formation_energy_eV_per_atom": -1.368, "energy_above_hull_meV_per_atom": 45, "cohesive_energy_eV_per_atom": 4.72, "band_gap_eV": 0.58, "gap_is_direct": false, "least_direct_gap_eV": 0.72, "density_g_per_cm3": 4.98, "volume_Å3_per_atom": 25.47, "magnetic_order": "antiferromagnetic", "kind_of_order_is_decided_in_this_method": true, "net_moment_μB_per_formula_unit": 0.0, "dimensions_of_bonding": 3, "is_polar": false, "nearest_neighbours_Å": {"N–N": 1.23, "Ba–N": 2.67, "Ba–Se": 3.24}, "neighbours": {"Ba": "5 N at 2.67 to 3.14 Å and 3 Se (2 at 3.24 and 1 at 3.27 Å)", "N": "1 N at 1.23 Å and 5 Ba at 2.67 to 3.14 Å", "Se": "6 Ba (4 at 3.24 and 2 at 3.27 Å)"}, "lowest_mixture_of_other_formulas": [{"formula": "BaN2", "space_group": "C2/c", "share_of_atoms": 0.6, "formation_energy_eV_per_atom": -0.758, "structure_is_from": "the Materials Project"}, {"formula": "BaSe", "space_group": "Fm-3m", "share_of_atoms": 0.4, "formation_energy_eV_per_atom": -2.395, "structure_is_from": "the Materials Project"}], "energy_above_that_mixture_meV_per_atom": 45}, "notes_on_the_results": {"notes": ["Through its 5 N and 3 Se, Ba shares faces with 4 Ba, edges with 10 Ba, and corners with 3 Ba.", "In its magnetic order, a distortion shifts atoms by up to 0.01 Å, which is averaged out in the structure that is given.", "Where a spin is spread over several atoms, as here, the gap in r²SCAN+rVV10 was typically about half of HSE06's in our tests."], "on_the_method": {"known_error": "On compounds with a large volume per atom in our tests, it missed measured formation enthalpies by 0.06 eV per atom and volumes by 1.7% on average. Its competing phases and elements may have used any of our builds. Put on one zero, their energies agreed within 0.13 meV per atom in nine of ten, but about one magnetic run in fifty ended in another state."}}, "run_times": {"relaxation_and_ground_state": ["The learned potential PET-MAD, first guess at the structure, which DFT may not use (10 atoms): 11 s on 4 vCPUs (AMD EPYC).", "r²SCAN+rVV10 single point (10 atoms, 36 k-points, spin-polarised): 14 s on 4 vCPUs (AMD EPYC).", "r²SCAN+rVV10 single point, 11 runs: from 8 s (10 atoms, 200 k-points, light settings) to 30 s (20 atoms, 96 k-points, spin-polarised, light settings) on 16 vCPUs (AMD EPYC), summing to 3.2 min.", "r²SCAN+rVV10 relaxation, 5 runs (spin-polarised): from 21 s (10 atoms, 160 k-points, 5 steps) to 55 s (20 atoms, 48 k-points, 4 steps) on 16 vCPUs (AMD EPYC), summing to 3.1 min.", "r²SCAN+rVV10 single point with band energies, 2 runs (20 atoms, 96 k-points, spin-polarised): 71 s (bands at 67 k-points) and 1.7 min (bands at 181 k-points) on 16 vCPUs (AMD EPYC).", "Together these used 2.5 vCPU-hours."]}}